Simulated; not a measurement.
{"formula": "BiAsTeSe2", "space_group": "R3m", "property": "band gap", "method": {"name": "HSE06, without phonons or spin–orbit coupling, but for the values that name the coupling", "program": "dft", "known_error": "In our tests on 56 compounds of Tl, Pb or Bi, HSE06 without spin–orbit coupling missed the measured gap by 0.5 eV on average, and was usually too wide."}, "notes": ["The change that spin–orbit coupling makes to the gap is from HSE06 made self-consistent with it.", "The gap with the coupling is the one to compare with measurement.", "In our tests on 16 gaps under 4 eV, HSE06 with the coupling was 0.2 eV narrower than measured on average, and it can be 1 eV narrower in an ionic crystal.", "The remaining notes are on the crystal's structure and ground state.", "The ground state's two gaps alone don't show whether spin–orbit coupling has inverted the bands."], "caution": "Some of these results are doubtful; see the notes after them.", "values": {"band_gap_eV": 0.69, "gap_type": "direct", "valence_top_at": "Γ", "conduction_bottom_at": "Γ", "least_direct_gap_eV": 0.69, "band_gap_with_spin_orbit_eV": 0.24, "least_direct_gap_with_spin_orbit_eV": 0.24}, "structure": {"cell": {"a": 4.049, "c": 29.335}, "sites": [["Bi", "3a", 0, 0, 0], ["As", "3a", 0, 0, 0.21], ["Te", "3a", 0, 0, 0.8235], ["Se", "3a", 0, 0, 0.3888], ["Se", "3a", 0, 0, 0.601]], "relaxed_in": "r²SCAN+rVV10", "starting_structure": "a calculated one, made by putting other elements into a structure from the Materials Project or the Crystallography Open Database and relaxing it with the learned potential PET-OMat"}, "ground_state": {"method": "r²SCAN+rVV10", "program": "dft", "energy_above_hull_meV_per_atom": 10, "band_gap_eV": 0.47, "band_gap_with_spin_orbit_eV": 0.09, "magnetic_order": "none"}, "notes_on_the_results": {"notes": ["In so narrow a gap the coupling may have inverted the bands, which this calculation doesn't check."]}, "run_times": {"this_property": ["HSE06 single point with band energies (5 atoms, 121 k-points, bands at 4 k-points): 26 s on 16 vCPUs (AMD EPYC).", "HSE06+SOC single point (5 atoms, 121 k-points): 1.7 min on 16 vCPUs (AMD EPYC).", "HSE06+SOC single point with band energies, 4 runs (5 atoms, 121 k-points): from 3.7 min to 6.6 min (both of those: bands at 3 k-points) on 16 vCPUs (AMD EPYC), summing to 19 min.", "Together these used 5.5 vCPU-hours."]}}